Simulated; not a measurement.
{"formula": "Ca5PbCl12", "space_group": "C2/m", "property": "electric field gradients and quadrupole couplings", "method": {"name": "r²SCAN+rVV10", "program": "dft", "known_error": "In our tests on 74 crystals, 83 quadrupole couplings of various elements lay typically 10% from the measured ones, and within 25% four times in five, though small ones can be far off."}, "notes": ["The gradients are for atoms at rest. Vzz is the tensor's principal value of largest size. A coupling is the size of eQVzz/h, for the isotope's tabulated quadrupole moment Q (Stone, IAEA, INDC(NDS)-0833, 2021). A site's number counts its element's sites in the structure's order.", "Spin–orbit coupling is left out, which can move the gradients at and beside Pb. In our tests it moved some heavy elements' by next to nothing, and Bi's in Bi₂Se₃ by over half.", "We haven't compared a gradient at Pb with measurement, so the known error doesn't cover it.", "The remaining notes are on the crystal's structure and ground state.", "Without spin–orbit coupling, the gap in r²SCAN+rVV10 of a halide of Tl or Pb is typically about 10% too narrow.", "With spin–orbit coupling a gap in r²SCAN+rVV10 is usually too narrow, so it needn't be nearer the real one than the gap without."], "caution": "Some of these results are doubtful; see the notes after them.", "structure": {"cell": {"a": 7.157, "b": 12.396, "c": 11.578, "beta": 101.89}, "sites": [["Ca", "2a", 0, 0, 0], ["Ca", "4g", 0, 0.3335, 0], ["Ca", "4h", 0, 0.1667, 0.5], ["Pb", "2d", 0, 0.5, 0.5], ["Cl", "4i", 0.1926, 0, 0.6268], ["Cl", "4i", 0.3745, 0, 0.1224], ["Cl", "8j", 0.1268, 0.1665, 0.8797], ["Cl", "8j", 0.2171, 0.3252, 0.6268]], "relaxed_in": "r²SCAN+rVV10", "starting_structure": "a calculated one from the Alexandria database"}, "values": {"sites": {"Ca1": {"Vzz_1e21_V_per_m2": 1.68, "asymmetry": 0.16, "isotope": "43Ca", "quadrupole_coupling_size_MHz": 1.65, "highest_NQR_line_MHz": 0.353}, "Ca2": {"Vzz_1e21_V_per_m2": 1.67, "asymmetry": 0.08, "isotope": "43Ca", "quadrupole_coupling_size_MHz": 1.65, "highest_NQR_line_MHz": 0.353}, "Ca3": {"Vzz_1e21_V_per_m2": 1.16, "asymmetry": 0.0, "isotope": "43Ca", "quadrupole_coupling_size_MHz": 1.14, "highest_NQR_line_MHz": 0.245}, "Pb": {"Vzz_1e21_V_per_m2": 10.8, "asymmetry": 0.0}, "Cl1": {"Vzz_1e21_V_per_m2": 3.02, "asymmetry": 0.82, "Vzz_axis": "towards a neighbouring Pb", "isotope": "35Cl", "quadrupole_coupling_size_MHz": 5.96, "highest_NQR_line_MHz": 3.3}, "Cl2": {"Vzz_1e21_V_per_m2": -1.75, "asymmetry": 0.04, "Vzz_axis": "at 59° to its shortest bond (to Ca)", "isotope": "35Cl", "quadrupole_coupling_size_MHz": 3.46, "highest_NQR_line_MHz": 1.73}, "Cl3": {"Vzz_1e21_V_per_m2": -2.09, "asymmetry": 0.03, "Vzz_axis": "at 60° to its shortest bond (to Ca)", "isotope": "35Cl", "quadrupole_coupling_size_MHz": 4.13, "highest_NQR_line_MHz": 2.07}, "Cl4": {"Vzz_1e21_V_per_m2": 3.02, "asymmetry": 0.82, "Vzz_axis": "towards a neighbouring Pb", "isotope": "35Cl", "quadrupole_coupling_size_MHz": 5.96, "highest_NQR_line_MHz": 3.3}}}, "ground_state": {"method": "r²SCAN+rVV10", "program": "dft", "energy_above_hull_meV_per_atom": 41, "magnetic_order": "none"}, "notes_on_the_results": {"notes": ["By Löwdin's projections, Cl1's p orbital along the axis of Vzz holds 1.79 electrons, and the two across it 1.86 each on average; Cl3's p orbital along the axis of Vzz holds 1.86 electrons, and the two across it 1.84 each on average; Cl4's p orbital along the axis of Vzz holds 1.79 electrons, and the two across it 1.86 each on average. These counts move charge from anions to cations, so they compare only between sites with like neighbours, and to about 0.03 electron. In our tests an imbalance of under 0.2 electron followed the gradient poorly.", "Where the asymmetry is near 1, Vzz's sign and axis say little."]}, "run_times": {"this_property": ["r²SCAN+rVV10 single point with electric field gradients (18 atoms, 81 k-points): 16 s on 16 vCPUs (Intel Xeon).", "r²SCAN+rVV10 single point (18 atoms, 81 k-points): 26 s on 16 vCPUs (Intel Xeon).", "Together these used 11 vCPU-minutes."]}}